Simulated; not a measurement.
{"formula": "Ca3BN3", "space_group": "P4/mmm", "property": "point defect", "of": {"defect": "interstitial N"}, "method": {"name": "r²SCAN supercell at one k-point, searched from several starting structures in PBEsol, relaxed in VASP, given its energies by single points in our DFT code, corrected for its size, and set against HSE06's band edges", "program": "VASP 6.6.1 for the supercells' structures, with our DFT code for their energies, our DFT code for the band edges and the permittivity, and pydefect 0.10.1 for the correction", "known_error": "This sort of defect wasn't checked systematically, but donors' levels deeper than 0.1 eV were 0.4 eV from measured ones on average, and anion vacancies' 0.6 eV; formation energies were 0.5 eV off for Schottky and Frenkel pairs, nearly all in halides, and a like calculation of neutral oxygen vacancies was 0.8 eV off. All those tests but the oxygen vacancies' had VASP's energies for the supercells, and not our DFT code's. The cells weren't relaxed again in our DFT code, which would usually change the energies only slightly. A capture's relaxation and emission peak are more sensitive to that."}, "notes": ["Charges from +1 to −3 were calculated, in a supercell of 56 atoms whose images lie 10.0 Å apart. There, at one mean-value k-point, away from Γ, VASP relaxed 18 defect structures with PBEsol, and then, with r²SCAN, the best at each charge that the defect held. A relaxation stops, often at its first step in the second functional, once it is predicted to gain under 4 meV more in the first or 8 meV in the second, and that gain is counted. One that runs out of steps may have up to 50 meV left. The size correction (after Kumagai and Oba) uses a static permittivity of 14.7 to 16.2 by axis.", "N₂ is taken as no richer than at 1000 K and 1 bar, and all else is at 0 K."], "caution": "Some of these results are doubtful; see the notes after them.", "values": {"host_band_gap_eV": 1.33, "stable_charges": null, "transition_levels": [{"charges": "+1/0", "above_valence_band_eV": null, "below_conduction_band_eV": null}, {"charges": "0/-1", "above_valence_band_eV": null, "below_conduction_band_eV": null}, {"charges": "-1/-3", "above_valence_band_eV": 1.03, "below_conduction_band_eV": 0.3}], "formation_energy_with_fermi_level_at_valence_band_top_eV": {"+1": 1.28, "0": null, "-1": 2.46, "-3": 4.51}, "formation_energy_with_fermi_level_in_mid_gap_eV": null, "growth_for_these_energies": {"favours_the_defect": "most", "chemical_potentials_from_elements_at_0_K_eV": {"N": -1.03}, "in_equilibrium_with": ["N₂ gas at 1000 K and 1 bar"]}, "opposite_growth": {"chemical_potentials_from_elements_at_0_K_eV": {"N": -2.75}, "in_equilibrium_with": ["elemental Ca", "solid Ca₃B₂N₄ from the Materials Project"], "adds_to_formation_energy_eV": 1.73}, "unpaired_electrons": {"+1": null, "0": null, "-1": 0, "-3": 0}}, "structure": {"cell": {"a": 3.548, "c": 8.108}, "sites": [["Ca", "1a", 0, 0, 0], ["Ca", "2h", 0.5, 0.5, 0.2771], ["B", "1b", 0, 0, 0.5], ["N", "1c", 0.5, 0.5, 0], ["N", "2g", 0, 0, 0.334]], "relaxed_in": "r²SCAN", "starting_structure": "a measured one from the Crystallography Open Database"}, "ground_state": {"method": "r²SCAN", "program": "our DFT code", "energy_above_hull_meV_per_atom": 0, "magnetic_order": "none"}, "notes_on_the_results": {"notes": ["Aligned by the mean electrostatic potential, HSE06's valence-band top lies 0.38 eV below r²SCAN's, and its conduction-band bottom 0.08 eV above r²SCAN's, whose gap is 0.87 eV with the supercell's settings. Unless it is said below, a deep level stays put while those edges move, so its depth changes by that edge's shift.", "The formation energies and levels are from single points in our DFT code with r²SCAN, at the same k-point, on the structures that VASP relaxed: the perfect cell's and the defect's at charges of +1, 0, −1, −2 and −3, and also as the trapped hole distorts it. The elements' energies are our DFT code's too, as the chemical potentials are. The structures, the spins, the orbitals that decide which states count and the relaxation that follows a capture are VASP's. So are r²SCAN's own gap and band edges above.", "The level (−1/−3) takes more than one electron at once, but there the charge −2 lies 0.02 eV higher with its hole self-trapped (and its self-interaction taken out), so near that a negative U isn't shown.", "At a charge of −3, it has 2 B at 1.47 Å. At a charge of −1, it has 1 N at 1.35 Å. At a charge of 0, with one unpaired electron and 76% of the atoms' spin on two N, it has 1 N at 1.29 Å. At a charge of +1, with two unpaired electrons and 80% of the atoms' spin on two N, it has 1 N at 1.24 Å.", "From its element at 0 K, whatever else that would form, it costs 1.03 eV less.", "The spin isn't settled, since with no unpaired electrons the charge of +1 lies only about 0.11 eV higher than with two.", "With the Fermi level at the valence-band top, the formation energy is 3.50 eV at a charge of −2. By these runs that charge is never stable.", "The charge 0 is stable by only 0.10 eV, which is within this method's error, so it may not be stable at all. Each charge's spin was chosen at a k-point that splits degenerate levels, and in PBEsol unless another came close there, so a higher one may be the true one. Only its likeliest places were calculated, so a lower one may have been missed. Only the nearest neighbours are listed, so longer bonds may be left out.", "At some charges this defect may be lower with a carrier that traps itself beside it, since such a trap wasn't sought at every charge. So the values that this is likeliest to change aren't given, and the others are for the structures that were found.", "The remaining notes are on the crystal's structure and ground state.", "At its size, the gap in r²SCAN is typically 20 to 40% too narrow, by our tests, and can be under half the real one."]}, "run_times": {"this_property": ["Our DFT code, r²SCAN single point, 8 runs: from 6 s (7 atoms, 100 k-points) to 49 s (57 atoms, 1 k-point, spin-polarised) on 4 vCPUs, summing to 3.4 min.", "Our DFT code, HSE06 single point (7 atoms, 144 k-points): 15 s on 16 vCPUs (AMD EPYC).", "Our DFT code, r²SCAN single point with band energies, 2 runs (7 atoms, 216 k-points): 6 s (bands at 4 k-points) and 8 s (bands at 18 k-points) on 4 vCPUs.", "Our DFT code, r²SCAN DFPT Γ-point phonons, permittivity and Born charges with their ground state (7 atoms, 216 k-points, further k-points of its own for the field's response): 26 s on 16 vCPUs (AMD EPYC).", "pydefect, finite-size charge corrections, 28 runs: 2 to 5 s each on 4 vCPUs, summing to 74 s.", "Its runs, timed or not, include those on the perfect crystal, and any on an element, but not those behind its hull of competing phases."]}}